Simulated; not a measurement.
{"molecule": "SiF3(O2CH)", "what": "The cross section and rate for the ionisation of trifluoro(formato)silane by electrons, with its polarisability, in the gas", "formula": "CHF3O2Si", "ligands": {"O2CH": "formato"}, "about": "Each species is calculated as one molecule in vacuum, in its lowest form found. Molecules are chosen to fill series, and some have never been made.", "series": ["The ions of Si(O2CH)X3, in the gas", "The ions of SiF3X, in the gas"], "method": {"structure": "The lowest form found of the neutral, a singlet, from starts that the learned potential OrbMol-v2 proposed. It was relaxed in ωB97X-D3(BJ), in PySCF.", "cross_section": "The binary-encounter-Bethe (BEB) model of Kim and Rudd (Phys. Rev. A 50, 3954), a formula with no fitted constant, on the binding and kinetic energies of Hartree–Fock orbitals from PySCF 2.15.1. Those are in def2-TZVP. The level with the largest share (99%) of the orbital that ωB97X-D3(BJ)'s ion lacks is moved to ωB97M-V's vertical ionisation energy, as is any that lies above that, and the others keep Hartree–Fock's energies, which are often too deep. The rates depend strongly on those levels, so they're rougher than the peak. It's the total over all the ions that a collision gives, but leaves out excitation followed by autoionisation. Orbitals of like energies are listed together. Atoms beyond Ne have that basis uncontracted, and SBKJC core potentials, after Huo and Kim (Chem. Phys. Lett. 319, 576). Ionisation from those cores is left out.", "on_G₀W₀'s_levels": "The same sum, on ωB97X-D3(BJ)'s orbitals in that basis, with their binding energies from PySCF's G₀W₀ (density-fitted, by analytic continuation), and with no level moved. Each estimates a band of the photoelectron spectrum, without spin–orbit coupling, though beyond about 20 eV a real band often breaks up into satellites. Levels that DFT puts deeper than 40 eV only keep DFT's energies, and are marked so. A level's make-up is Löwdin's, in the free atoms' orbitals.", "dipole_and_polarisability": "ωB97M-V without its VV10 term, in PySCF, with all electrons in x2c-TZVPPall and diffuse functions. The polarisability is the electronic part alone, from the dipole in small static fields."}, "checks_against_measurements": ["On 13 measured peak cross sections of main-group molecules (etchants, CO2 and halides of Si, Ga, Ge and Sn), BEB on Hartree–Fock's levels is off by a mean of 1.54 Å² (20.6%), and it misses the limits that were set beforehand (20% in values, 50% in their differences, and 85% of those with the right sign). Its mean signed error is -9.8%, and its largest is 3.71 Å². Its differences between related molecules are 38% off, and 10 of the 11 that are clearly not zero have the right sign. On those 13, BEB on G₀W₀'s levels is off by 22.7%, and misses the limits too. On 7 more (alcohols, oxides of nitrogen and C2H2), which are too few to judge, the two are off by 12.5% and 20.6%, or 16.1% and 19.5% with a rough value for SiMe4.", "The rates, and the cross sections away from the peak, aren't checked.", "On 240 measured photoelectron bands up to 20 eV, of 50 small closed-shell molecules with no metal (matched in order), G₀W₀ is off by a mean of 0.24 eV (1.6%) and at most 1.0 eV, which passes the limit of 3% that was set beforehand. On 58 measured first bands of closed shells, many with heavy atoms, G₀W₀ is off by a mean of 0.15 eV (1.3%) and at most 0.5 eV, which passes the limit of 3% that was set beforehand. Radicals' aren't checked.", "On 16 measured polarisabilities (of hydrides, halides, three metallocenes and OsO4), ωB97M-V is off by a mean of 0.31 Å³ (3.6%), which passes the limit of 6% that was set beforehand, as do its trends. It had no case like this one, so this counts as unchecked."], "vertical_ionisation_energy_eV": {"ωB97M-V": 11.97, "PBE0-D3(BJ)": 11.85, "r²SCAN-D4": 11.72, "B2GP-PLYP-D3(BJ)": 12.08, "CCSD(T)": 12.12}, "Hartree–Fock_orbitals_[binding_eV,kinetic_eV,electrons]": [[13.7, 63.2, 2, "moved to the ionisation energy"], [14.4, 59.5, 2], [16.4, 64.4, 2], [17.9, 62.3, 2], [18.2, 88.3, 2], [18.8, 81.2, 4], [19.4, 76.4, 4], [19.4, 81.6, 2], [20.3, 68.3, 4], [20.9, 75.9, 2], [21.3, 59.4, 2], [22.5, 69.7, 2], [25.2, 50.8, 2], [38.1, 77.3, 2], [40.8, 69.2, 2], [44.5, 102.2, 6], [310.9, 436.1, 2], [561.0, 794.4, 4], [716.5, 1013.4, 6]], "BEB_cross_section_Å²": {"12 eV": 0.00167, "15 eV": 0.193, "20 eV": 0.883, "30 eV": 3.54, "50 eV": 6.68, "70 eV": 8.05, "100 eV": 8.7, "200 eV": 7.99, "500 eV": 5.26, "1000 eV": 3.34}, "its_peak": {"eV": 113, "Å²": 8.74}, "BEB_rate_coefficient_for_Maxwellian_electrons_m³_per_s": {"kT = 2 eV": {"value": 3e-17, "with_the_methods'_highest_and_lowest_ionisation_energies": [2.8e-17, 3.3e-17]}, "kT = 3 eV": {"value": 3.9e-16, "with_the_methods'_highest_and_lowest_ionisation_energies": [3.8e-16, 4.2e-16]}, "kT = 5 eV": {"value": 4.1e-15, "with_the_methods'_highest_and_lowest_ionisation_energies": [4.1e-15, 4.3e-15]}, "kT = 10 eV": {"value": 3.4e-14, "with_the_methods'_highest_and_lowest_ionisation_energies": [3.4e-14, 3.4e-14]}}, "on_G₀W₀'s_levels": {"G₀W₀_levels_[binding_eV,kinetic_eV,electrons,make-up]": [[12.3, 65.2, 2, "87% O 2p"], [13.5, 64.5, 2, "90% O 2p"], [14.7, 68.1, 2, "71% O 2p"], [16.2, 90.5, 2, "99% F 2p"], [16.5, 82.8, 4, "86% F 2p"], [17.3, 60.8, 2, "41% F 2p, 38% O 2p"], [17.3, 79.0, 6, "80% F 2p"], [17.9, 70.6, 2, "47% O 2p, 29% F 2p"], [18.8, 74.4, 4, "78% F 2p"], [19.3, 53.0, 2, "35% O 2p, 24% C 2p"], [20.5, 67.2, 2, "64% F 2p"], [23.0, 51.2, 2, "41% O 2p"], [32.5, 78.6, 2, "66% O 2s, 24% C 2p"], [35.0, 69.9, 2, "57% O 2s, 21% C 2s"], [38.4, 105.5, 4, "88% F 2s"], [39.2, 95.9, 2, "80% F 2s"], [284.2, 435.5, 2, "99% C 1s", "DFT's"], [524.4, 793.8, 4, "100% O 1s", "DFT's"], [674.7, 1012.8, 6, "100% F 1s", "DFT's"]], "BEB_cross_section_Å²": {"15 eV": 0.217, "20 eV": 1.41, "30 eV": 4.56, "50 eV": 8.04, "70 eV": 9.48, "100 eV": 10.1, "200 eV": 9.1, "500 eV": 5.92, "1000 eV": 3.74}, "its_peak": {"eV": 108, "Å²": 10.1}, "BEB_rate_coefficient_for_Maxwellian_electrons_m³_per_s": {"kT = 2 eV": 3.7e-17, "kT = 3 eV": 5.3e-16, "kT = 5 eV": 5.6e-15, "kT = 10 eV": 4.3e-14}, "agreement": "Its first level, at 12.25 eV, is 2% above ωB97M-V's vertical ionisation energy. Its peak is 16% above that on Hartree–Fock's levels, and its rate at kT = 3 eV is 34% above theirs."}, "in_ωB97M-V": {"dipole_moment_D": 2.17, "mean_polarisability_Å³": 5.92}, "atoms_in_ωB97X-D3(BJ)_Å": "Si 0.000 0.000 0.000; F 0.108 -1.153 -1.058; F -1.204 0.930 -0.390; F 1.316 0.853 0.007; O -0.358 -0.580 1.498; C 0.489 -1.424 2.138; O 1.523 -1.798 1.677; H 0.087 -1.705 3.120", "run_times": ["ωB97X-D3(BJ) relaxations of a neutral species, with its vibrations, and its single points in four functionals and with spin–orbit coupling, and its ions at that structure, its Hartree–Fock orbitals and its dipole in small fields, in PySCF (8 atoms): 498 s on 4 vCPUs (AMD EPYC).", "ωB97X-D3(BJ) single points of a neutral and its cation, with the neutral's Hartree–Fock orbitals and G0W0 levels, in PySCF (8 atoms): 59 s on 4 vCPUs (AMD EPYC)."]}